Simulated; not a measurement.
{"layers_of": "CN", "formula": "CN", "series": "Only the coverage changes.", "face": "θ-CuAl₂(101)", "about": "Part of a network of reactions for the thermal atomic layer deposition of CuAl2 on itself. The slab was cut from the crystal at rev-vdW-DF2's lattice (a = 6.044, c = 4.870 Å), and is 6.3 Å thick, with its lowest 42% of atoms held and Al and Cu outermost. In rev-vdW-DF2 its surface energy is 20% above that of the lowest face that was tried, (001), at chemical potentials midway between those of the film's equilibria with its two neighbouring solids. In rev-vdW-DF2's tests of this slab with Cl, CO and an adatom, a finer k-mesh than the energies' moved an energy of adsorption by up to 0.03 eV (2.5%), a wider cell (where the site was the same) by 0.01 eV (1.1%), and more held layers by 0.11 eV (10.4%), where the percentages are of those energies' mean size. By rev-vdW-DF2's static energies this ending would take up more Al even at the film's Al-poor limit, so a lone fragment here binds to a face that would probably be partly covered. The film is taken to be this form of the crystal, though it may grow in another, or be amorphous.", "method": "Plane-wave PAW DFT in our DFT code. rev-vdW-DF2 made the structures and vibrations, from starts that learned potentials proposed, and r²SCAN+rVV10, optB88-vdW and RPBE are single points on those structures. optB88-vdW is close kin to rev-vdW-DF2, so their agreement shows little. RPBE has no dispersion, so it binds large fragments too weakly, to the slab and to each other. A star marks what is adsorbed. Energies are electronic, with no zero-point energy unless they say so. PET-MAD ran with D3 dispersion. The slab is Al48Cu24, with its lowest 30 atoms held, in a cell of 1.41 nm² by 22.5 Å, with a dipole correction. Its k-mesh is 2×2 shifted for structures and 3×3 shifted for energies, which are extrapolated from a Gaussian smearing of 0.2 eV. Each energy had a search for lower electronic states. rev-vdW-DF2's also tested for a magnet, and the other methods have spin only where it found one. Each layer is the lowest that was found with every copy whole and touching the slab, and with no atom of the slab over about 1.8 Å from its site. It has to repeat with the cell, so an order that doesn't fit is missed. Copies may not come within bonding distance, of about 1.25 single bonds, except by metal, Si or B atoms, or as bare P. Nothing here tests a layer against breaking up, or against a compound of the film.", "known_errors": ["Against 9 binding energies of H, O and small molecules on Ru, Rh and Ir, derived from measurements, the mean absolute error was 0.33 eV (29% of the mean size) in rev-vdW-DF2, 0.49 (43%) in r²SCAN+rVV10, 0.33 (29%) in optB88-vdW and 0.29 (25%) in RPBE. In rev-vdW-DF2, all of them were too strong. RPBE's error is mostly that of NH₃ and two alkanes, which it binds too weakly or not at all. In rev-vdW-DF2, 7 differences between them of over 0.2 eV (0.61 on average) were 25% off, and 100% had the right sign. So rev-vdW-DF2 missed our pass mark (0.2 eV and 25%, with differences under 50% off and 85% right in sign). Trends between faces are barely tested. No measured case had a halogen, a precursor or a large ligand, or was on Mo or a compound.", "Against the 7 densest layers seen in vacuum on Ru and Rh, the mean absolute error was 0.10 of a layer (17% of the mean size) in rev-vdW-DF2, 0.14 (23%) in r²SCAN+rVV10, 0.10 (17%) in optB88-vdW and 0.08 (14%) in RPBE. Ours end where one more molecule binds by under 30 kT, partly at assumed temperatures, and Cl's and Br's were 56% and 31% too dense in rev-vdW-DF2, though slow sticking may limit the measured ones. Against 2 measured falls of binding with coverage on Ru, the mean absolute error was 0.18 eV (41% of the mean size) in rev-vdW-DF2, 0.15 (34%) in r²SCAN+rVV10, 0.18 (40%) in optB88-vdW and 0.07 (16%) in RPBE. So rev-vdW-DF2 met our pass mark (20% in the layers, and 0.2 eV and 50% in the falls). No measured case was of a large ligand, or on Mo or a compound.", "For 42 random fragments and faces, a search twice as long from another seed differed by 0.010 eV a copy on average over 216 counts (4% of their mean change with coverage), and 0.24 at worst, where no atom of the slab had moved by over 0.8 Å. Where one had, it was 0.037 eV a copy on average over 69 counts (11% of their mean change with coverage), and 0.23 at worst.", "In 54 random cases with no spin in the narrower cells, VASP's r²SCAN+rVV10 gave the changes in a copy's mean energy with coverage within 0.011 eV of this program's on average (2.4% of their mean size), and 0.05 eV at worst."], "search": "At each count the learned potential PET-MAD began 80 to 112 relaxations, of ordered and random arrangements and of changes to the lowest. Another learned potential also ranked the lowest, with short anneals. DFT relaxed up to 5 of each count, and a lower one may exist.", "reaction": "CH4(g) + NH3(g) → CN* + 3.5 H2(g)", "how_to_read": "A further copy's energy is the mean for those added since the row before. Structures have z from the clean slab's highest atom. Only the last listed copy vibrates, with everything else still, and it needn't be a typical one.", "clean_face_in_rev-vdW-DF2": {"sides_Å": [[12.09, 0.0], [-3.02, 11.64]], "repeats_of_its_smallest_cell": 6, "work_function_eV": 4.6, "highest_atoms_Å": "Cu -0.02 5.92 -2.20; Cu 6.03 5.92 -2.20; Cu 3.01 2.04 -2.20; Cu 9.05 2.04 -2.20; Cu 9.05 9.81 -2.20; Cu 3.01 9.81 -2.20; Al 10.03 4.37 -1.84; Al 3.99 4.37 -1.84; Al 0.96 0.49 -1.84; Al 7.01 0.49 -1.84; Al 7.01 8.26 -1.84; Al 0.96 8.26 -1.84; Al 2.02 5.88 -0.70; Al 8.06 5.88 -0.70; Al 5.04 2.00 -0.70; Al 11.09 1.99 -0.70; Al -1.00 9.76 -0.70; Al 5.04 9.76 -0.70; Cu 0.02 4.31 -0.32; Cu 6.06 4.31 -0.31; Cu 3.04 0.43 -0.31; Cu 9.08 0.42 -0.32; Cu 9.08 8.19 -0.32; Cu 3.04 8.19 -0.32; Al 4.68 6.40 0.00; Al -1.36 6.40 0.00; Al 7.71 2.52 0.00; Al 1.66 2.52 0.00; Al 1.66 10.29 0.00; Al 7.71 10.28 0.00"}, "layers": [{"copies": 1, "per_nm²": 0.7, "each_further_copy_eV": {"rev-vdW-DF2": 2.38, "r²SCAN+rVV10": 2.56, "optB88-vdW": 2.24, "RPBE": 2.8, "range": "0.56 eV, 22% of their mean size (0.32 eV without RPBE)", "signs": "agree"}, "in_rev-vdW-DF2": {"copies_by_their_bonds": {"C to 1 Al and 1 Cu; N to 1 Al": 1}, "bonds_to_the_slab_Å": {"C–Al": "2.31", "C–Cu": "1.90", "N–Al": "1.97"}, "mean_bader_charge_e": -0.89, "work_function_eV": 4.74, "largest_move_of_a_slab_atom_Å": 0.73, "the_last_copy's_wavenumbers_cm-1": "91 271 288 345 380 1936", "structure_Å": "C 5.73 5.34 1.25; N 5.37 6.37 1.73"}}, {"copies": 4, "per_nm²": 2.8, "mean_of_all_copies_eV": {"rev-vdW-DF2": 2.38, "r²SCAN+rVV10": 2.52, "optB88-vdW": 2.24, "RPBE": 2.79}, "in_rev-vdW-DF2": {"copies_by_their_bonds": {"C to 1 Al and 1 Cu; N to 1 Al": 4}, "bonds_to_the_slab_Å": {"C–Al": "2.30 to 2.31", "C–Cu": "1.91", "N–Al": "1.95 to 1.98"}, "to_the_nearest_other_copy_Å": "3.93", "mean_bader_charge_e": -0.88, "work_function_eV": 5.09, "largest_move_of_a_slab_atom_Å": 1.05, "the_last_copy's_wavenumbers_cm-1": "91 262 285 348 373 1937", "structure_Å": "C -0.24 5.46 1.23; N -0.49 6.54 1.66; C 5.80 5.46 1.23; N 5.55 6.54 1.66; C 2.65 9.17 1.25; N 2.36 10.21 1.76; C 8.70 9.17 1.25; N 8.41 10.21 1.76"}}, {"copies": 6, "per_nm²": 4.3, "mean_of_all_copies_eV": {"rev-vdW-DF2": 2.32, "r²SCAN+rVV10": 2.54, "optB88-vdW": 2.14, "RPBE": 2.77}, "in_rev-vdW-DF2": {"copies_by_their_bonds": {"C to 1 Al and 1 Cu; N to 1 Al": 4, "C to 1 Al; N to 1 Al": 2}, "bonds_to_the_slab_Å": {"C–Al": "2.04 to 2.28", "C–Cu": "1.91 to 2.30", "N–Al": "1.86 to 2.04"}, "to_the_nearest_other_copy_Å": "2.90 to 3.85", "mean_bader_charge_e": -1.03, "work_function_eV": 4.75, "largest_move_of_a_slab_atom_Å": 1.61, "the_last_copy_is_bonded": "C to 1 Al; N to 1 Al", "the_last_copy's_wavenumbers_cm-1": "154 251 301 334 443 2016", "structure_Å": "C 8.73 1.31 1.24; N 8.30 2.29 1.78; C 2.64 9.02 1.32; N 2.11 9.95 1.83; C -0.24 4.27 1.86; N -0.83 5.27 1.57; C 3.50 2.10 0.94; N 2.47 2.37 1.48; C 7.00 8.73 1.34; N 6.28 7.83 1.61; C -0.38 -0.16 1.65; N 0.02 0.90 1.97"}}, {"copies": 8, "per_nm²": 5.7, "mean_of_all_copies_eV": {"rev-vdW-DF2": 2.3, "r²SCAN+rVV10": 2.55, "optB88-vdW": 2.12, "RPBE": 2.76}, "in_rev-vdW-DF2": {"copies_by_their_bonds": {"C to 1 Al and 1 Cu; N to 1 Al": 4, "C to 1 Al; N to 1 Al": 2, "C to 1 Cu; N to 1 Al": 1, "C to 1 Al": 1}, "bonds_to_the_slab_Å": {"C–Al": "1.96 to 2.32", "C–Cu": "1.89 to 2.31", "N–Al": "1.86 to 2.03"}, "to_the_nearest_other_copy_Å": "2.76 to 3.32", "mean_bader_charge_e": -0.98, "work_function_eV": 5.31, "largest_move_of_a_slab_atom_Å": 1.56, "the_last_copy_is_bonded": "C to 1 Al", "the_last_copy's_wavenumbers_cm-1": "41 65 241 267 356 2156", "structure_Å": "C 7.19 8.80 1.27; N 6.42 7.92 1.42; C -0.17 4.28 1.93; N -0.71 5.31 1.69; C 1.64 8.11 0.99; N 0.60 7.73 1.41; C 8.94 1.51 1.19; N 8.73 2.59 1.65; C 5.18 4.95 1.25; N 4.49 5.73 1.82; C 11.86 -0.11 1.61; N 12.23 0.95 1.98; C 3.58 2.06 0.87; N 2.57 2.40 1.40; C 6.06 -0.51 1.72; N 6.57 -0.23 2.73"}}, {"copies": 11, "per_nm²": 7.8, "mean_of_all_copies_eV": {"rev-vdW-DF2": 2.47, "r²SCAN+rVV10": 2.69, "optB88-vdW": 2.28, "RPBE": 2.98}, "in_rev-vdW-DF2": {"copies_by_their_bonds": {"C to 1 Al and 1 Cu; N to 1 Al": 4, "C to 1 Al and 1 Cu": 4, "C to 1 Al; N to 1 Al": 3}, "bonds_to_the_slab_Å": {"C–Al": "1.96 to 2.16", "C–Cu": "1.90 to 2.26", "N–Al": "1.85 to 1.95"}, "to_the_nearest_other_copy_Å": "2.79 to 3.05", "mean_bader_charge_e": -0.97, "work_function_eV": 5.88, "largest_move_of_a_slab_atom_Å": 1.27, "the_last_copy_is_bonded": "C to 1 Al; N to 1 Al", "the_last_copy's_wavenumbers_cm-1": "110 261 299 323 424 2001", "structure_Å": "C 0.18 7.99 1.68; N -0.46 7.02 1.62; C 10.78 0.81 0.83; N 10.66 -0.31 1.22; C 1.67 0.90 1.49; N 1.77 0.12 2.36; C 7.66 1.18 1.36; N 7.69 0.11 1.86; C 9.21 8.70 1.44; N 9.23 8.97 2.58; C 6.32 8.29 1.69; N 5.72 7.29 1.64; C 4.66 3.59 1.08; N 4.60 4.77 1.25; C 3.14 8.62 1.51; N 3.05 8.77 2.67; C 4.76 0.56 0.89; N 4.53 -0.55 1.22; C 1.65 5.00 0.91; N 1.53 3.86 1.27; C 9.78 4.69 1.28; N 9.10 3.74 1.45"}}, {"copies": 12, "per_nm²": 8.5, "mean_of_all_copies_eV": {"rev-vdW-DF2": 2.56, "r²SCAN+rVV10": 2.78, "optB88-vdW": 2.38, "RPBE": 3.09}, "in_rev-vdW-DF2": {"copies_by_their_bonds": {"C to 1 Al and 1 Cu; N to 1 Al": 4, "C to 1 Al and 1 Cu": 4, "C to 1 Al; N to 1 Al": 2, "C to 1 Al and 1 Cu; N to 1 Al and 1 Cu": 2}, "bonds_to_the_slab_Å": {"C–Al": "1.95 to 2.15", "C–Cu": "1.91 to 2.30", "N–Al": "1.85 to 1.94", "N–Cu": "2.28"}, "to_the_nearest_other_copy_Å": "2.75 to 2.98", "mean_bader_charge_e": -0.97, "work_function_eV": 6.0, "largest_move_of_a_slab_atom_Å": 1.19, "the_last_copy_is_bonded": "C to 1 Al and 1 Cu", "the_last_copy's_wavenumbers_cm-1": "63 132 258 291 342 2111", "structure_Å": "C 4.74 0.58 0.93; N 4.63 -0.52 1.35; C 10.79 0.58 0.93; N 10.67 -0.52 1.35; C 3.12 8.60 1.51; N 3.12 8.70 2.68; C 7.68 5.00 0.97; N 7.63 3.85 1.25; C 6.25 8.15 1.74; N 5.62 7.17 1.68; C 10.54 3.52 1.05; N 10.53 4.71 1.21; C 4.50 3.52 1.05; N 4.49 4.71 1.21; C 9.17 8.60 1.51; N 9.16 8.70 2.68; C 0.21 8.15 1.74; N -0.43 7.17 1.68; C 1.66 0.88 1.47; N 1.75 0.02 2.26; C 1.64 5.00 0.97; N 1.59 3.85 1.25; C 7.71 0.88 1.47; N 7.79 0.02 2.26"}}], "denser_layers": "With 13 copies DFT's relaxations left no such layer: one of the slab's atoms left its site (7 starts). So the last row is where the search ended, and a real layer may saturate before or after it.", "unevenness": "In rev-vdW-DF2 these counts lie above patches of a thinner and a denser layer: 4 (0.30 eV a cell). Either the copies gather into islands, or the denser layer rebuilds the face, or the cell or the search missed a lower arrangement.", "lower_structures": ["In rev-vdW-DF2, with 8 in the cell, a start in which one of the slab's atoms left its site ended 1.01 eV a cell lower, so that layer is at best metastable.", "In rev-vdW-DF2, with 11 in the cell, a start in which one of the slab's atoms left its site ended 2.22 eV a cell lower, so that layer is at best metastable.", "In rev-vdW-DF2, with 12 in the cell, a start in which one of the slab's atoms left its site ended 1.91 eV a cell lower, so that layer is at best metastable."], "doubts": ["Some of these results are doubtful; see the notes after them."], "notes_on_the_results": {"doubts": ["The layer of 10 has no energy. In DFT one of the slab's atoms left its site.", "With 4, 6, 8, 11, 12 in the cell, atoms of the slab move by up to 1.6 Å, which the listed structures don't show. So those energies include a lifting of atoms or a rebuilding of the face, which wasn't searched for itself. They can lie several eV a cell above the lowest, so no further copy's energy is listed between such a row and the next."]}, "run_times": ["a search for a fragment's layers with the learned potential PET-MAD (108 atoms): 6,951 s on 16 vCPUs (Intel Xeon).", "anneals by molecular dynamics, and relaxations with a learned potential, and not DFT, 9 runs (74 to 100 atoms): 92 to 146 s each on one shared H100.", "relaxations with a learned potential, and not DFT, 9 runs (74 to 100 atoms): 1 to 6 s each on one shared H100.", "rev-vdW-DF2 relaxation of a slab in our DFT code, 46 runs (72 to 100 atoms): 41 to 940 s each on 16 vCPUs (AMD EPYC, Intel Xeon).", "rev-vdW-DF2 single point on a slab in our DFT code, with a search for lower electronic states, 8 runs (72 to 96 atoms): 18 to 608 s each on 16 vCPUs (AMD EPYC, Intel Xeon).", "r²SCAN+rVV10 single point on a slab in our DFT code, with a search for lower electronic states, 7 runs (72 to 96 atoms): 128 to 455 s each on 16 vCPUs (AMD EPYC, Intel Xeon).", "optB88-vdW single point on a slab in our DFT code, with a search for lower electronic states, 7 runs (72 to 96 atoms): 28 to 137 s each on 16 vCPUs (AMD EPYC, Intel Xeon).", "RPBE single point on a slab in our DFT code, with a search for lower electronic states, 7 runs (72 to 96 atoms): 21 to 181 s each on 16 vCPUs (AMD EPYC, Intel Xeon).", "rev-vdW-DF2 force constants of an adsorbate by finite differences in our DFT code, 6 runs (74 to 96 atoms): 133 to 274 s each on 16 vCPUs (AMD EPYC, Intel Xeon)."]}